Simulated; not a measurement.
{"formula": "CsLi2BS3", "space_group": "Pnma", "property": "Bader charges", "method": {"name": "r²SCAN, with Bader's analysis of the density", "program": "our DFT code", "known_error": "In our tests on over 100 crystals, our DFT code's and VASP's mean charges of an element differed by 0.01 e in the median, and by about 0.3 e at most, in perchlorates, where our DFT code's match a calculation with all the electrons."}, "notes": ["Sites are numbered by element in the order of the structure's list, and are given only where an element's atoms differ by 0.05 e or more.", "A Bader charge is not an oxidation state: in a salt it's usually smaller, and in an alloy it also counts how the atoms share the space.", "Our own script averages the atoms' charges, and gives any maximum of the density on a bond between two like atoms of a non-metal or metalloid to those atoms.", "The remaining notes are on the crystal's structure and ground state.", "The gap in r²SCAN is typically 20 to 30% too narrow, by our tests."], "structure": {"cell": {"a": 10.023, "b": 8.005, "c": 8.074}, "sites": [["Cs", "4c", 0.0053, 0.25, 0.0578], ["Li", "8d", 0.1319, 0.038, 0.5356], ["B", "4c", 0.3316, 0.25, 0.846], ["S", "4c", 0.4596, 0.25, 0.0106], ["S", "8d", 0.23, 0.549, 0.2749]], "relaxed_in": "r²SCAN", "starting_structure": "a measured one from the Crystallography Open Database"}, "values": {"mean_charges_e": {"Cs": 0.84, "Li": 0.88, "B": 1.74, "S": -1.45}, "charges_of_unlike_sites_e": {"S1": -1.48, "S2": -1.43}, "mean_basin_volumes_Å3": {"Cs": 39.0, "Li": 3.7, "B": 4.5, "S": 37.1}}, "ground_state": {"method": "r²SCAN", "program": "our DFT code", "energy_above_hull_meV_per_atom": 0, "magnetic_order": "none"}, "run_times": {"this_property": ["Our DFT code, r²SCAN single point with Bader charges (28 atoms, 72 k-points): 16 s on 16 vCPUs (AMD EPYC)."]}}